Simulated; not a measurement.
{"formula": "NbCo3Ga2", "space_group": "P4/mmm", "property": "plasma frequency and Fermi velocity", "method": {"name": "r²SCAN", "program": "The DFT code and BoltzTraP2 26.3.1", "known_error": "In our tests on 28 metals, its plasma frequencies missed the measured ones by 13% in the median and were mostly too high, most of all in the magnets Fe and FeSn, at 1.7 and 2.6 times the measured."}, "notes": ["BoltzTraP2 interpolated the bands from 335 irreducible k-points. The sums over the Fermi surface are at 300 K, without spin–orbit coupling. The plasma frequency is Drude's, unscreened. All electrons are taken to have one mean free path λ, which isn't calculated. Correlations that make electrons heavier are left out.", "These are the figures of the magnetic order that is given, and can change much with that order.", "The remaining notes are on the crystal's structure and ground state.", "r²SCAN puts the magnetic metals Cr, Fe and Co too low in energy beside many of their compounds, so one that has been made can seem unstable, most of all where that element is among its competing phases.", "r²SCAN can give a metal moments that are too large, or that the real one lacks, and can choose the wrong order."], "values": {"plasma_frequency_eV": 4.11, "rms_fermi_velocity_1e5_m_per_s": 4.57, "resistivity_times_mean_free_path_1e-16_ohm_m2": 13.8, "lowest_plasma_frequency_eV": 2.73, "highest_plasma_frequency_eV": 4.65, "resistivity_times_mean_free_path_along_best_axis_1e-16_ohm_m2": 10.7, "resistivity_times_mean_free_path_along_worst_axis_1e-16_ohm_m2": 33.3}, "structure": {"cell": {"a": 2.852, "c": 9.355}, "sites": [["Nb", "1a", 0, 0, 0], ["Co", "1d", 0.5, 0.5, 0.5], ["Co", "2h", 0.5, 0.5, 0.1877], ["Ga", "2g", 0, 0, 0.3431]], "relaxed_in": "r²SCAN", "starting_structure": "a guess, made by putting other elements into a known structure and scaling its cell"}, "ground_state": {"method": "r²SCAN", "program": "dft", "energy_above_hull_meV_per_atom": 114, "magnetic_order": "antiferromagnetic"}, "notes_on_the_results": {"notes": ["The plasma frequency is 4.65 eV in the ab plane and 2.73 along c, with a root mean square of 4.11. On their own k-mesh, these sums have 0.39 states per eV and atom at the Fermi level.", "The resistivity times λ is 10.7 × 10⁻¹⁶ Ω m² in the ab plane and 33.3 along c, with a harmonic mean of 13.8."]}, "run_times": {"this_property": ["r²SCAN single point with band energies, 5 runs (12 atoms, 576 k-points, spin-polarised): from 15 s (bands at 60 k-points) to 54 s (bands at 320 k-points) on 16 vCPUs (AMD EPYC), summing to 2.6 min.", "BoltzTraP2, band interpolation and Boltzmann transport, 3 runs (12 atoms, 18 bands): from 6 s (60 irreducible k-points) to 9 s (157 irreducible k-points) on 4 vCPUs (AMD EPYC), summing to 22 s.", "Together these used 43 vCPU-minutes."]}}